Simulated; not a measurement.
{"formula": "Ag2HgGeTe2S2", "space_group": "Fmm2", "property": "band gap", "method": {"name": "HSE06, without phonons or spin–orbit coupling, but for the values that name the coupling", "program": "dft", "known_error": "In our tests on 80 compounds of Cu or Ag, HSE06 missed the measured gap by 0.35 eV on average, and was usually too narrow."}, "notes": ["The change that spin–orbit coupling makes to the gap is from HSE06 made self-consistent with it.", "Coordinates of k are in the reciprocal axes of the conventional cell.", "The remaining notes are on the crystal's structure and ground state.", "r²SCAN+rVV10 puts Cu's and Ag's filled d levels too high, so such a compound's gap is typically 0.6 to 1.1 eV too narrow, and can close."], "caution": "Some of these results are doubtful; see the notes after them.", "structure": {"cell": {"a": 8.329, "b": 8.748, "c": 11.895}, "sites": [["Ag", "8b", 0.25, 0.25, 0], ["Hg", "4a", 0, 0, 0.2274], ["Ge", "4a", 0, 0, 0.7073], ["Te", "8c", 0, 0.2281, 0.8454], ["S", "8d", 0.2225, 0, 0.6]], "relaxed_in": "r²SCAN+rVV10", "starting_structure": "a calculated one from the Open Quantum Materials Database"}, "values": {"band_gap_eV": 0.4, "gap_type": "indirect", "valence_top_at": "zone-boundary point k = (1, 0, 0)", "conduction_bottom_at": "Γ", "least_direct_gap_eV": 0.55, "least_direct_gap_at": "Γ", "band_gap_with_spin_orbit_eV": 0.42, "least_direct_gap_with_spin_orbit_eV": 0.53}, "ground_state": {"method": "r²SCAN+rVV10", "program": "dft", "energy_above_hull_meV_per_atom": 71, "band_gap_eV": 0.0, "band_gap_with_spin_orbit_eV": 0.0, "magnetic_order": "none"}, "notes_on_the_results": {"notes": ["In so narrow a gap the coupling may have inverted the bands, which this calculation doesn't check."]}, "run_times": {"this_property": ["HSE06 single point with band energies, 4 runs (8 atoms): from 28 s (45 k-points, bands at 3 k-points) to 39 s (75 k-points, bands at 4 k-points) on 16 vCPUs (AMD EPYC), summing to 2.3 min.", "HSE06 single point, 2 runs (8 atoms): 32 s (45 k-points) and 52 s (75 k-points) on 16 vCPUs (AMD EPYC).", "HSE06+SOC single point with band energies, 2 runs (8 atoms, 45 k-points): 4.3 min (bands at 4 k-points) and 11 min (bands at 1 k-point) on 16 vCPUs.", "Together these used 5.1 vCPU-hours."]}}